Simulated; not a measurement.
{"formula": "Nb2PtCu", "space_group": "P4/mmm", "property": "relaxed structure and formation energy", "method": {"name": "r²SCAN", "program": "dft", "known_error": "On alloys and other crystals with few anions or none in our tests, it missed measured formation enthalpies by 0.05 eV per atom and volumes by 1.5% on average. Its competing phases and elements may have used any of our builds. Put on one zero, their energies agreed within 0.13 meV per atom in nine of ten, but about one magnetic run in fifty ended in another state."}, "notes": ["A learned potential took the relaxation's first steps, and DFT finished it. No distortion of lower symmetry was looked for, except any that an order of spins or orbitals brings, so the crystal may be unstable against one.", "The values with spin–orbit coupling rest on a further run, with no atom moved. All the others leave it out.", "The hull is built from a list of measured and predicted phases of these elements, in the same method. Most of those were relaxed by a learned potential and then loosely by DFT, which in a few left the potential's cell as it was.", "In our tests the cohesive energies of 22 transition metals missed by 0.4 eV per atom on average, and a compound carries its elements' errors in proportion.", "The states at the Fermi level are averaged over about 0.1 eV.", "The formation energy is relative to bcc Nb, fcc Pt and fcc Cu.", "Our list of phases has no other structure of this formula, so none was compared."], "structure": {"cell": {"a": 3.924, "c": 4.04}, "sites": [["Nb", "2e", 0, 0.5, 0.5], ["Pt", "1a", 0, 0, 0], ["Cu", "1c", 0.5, 0.5, 0]], "relaxed_in": "r²SCAN", "before_relaxation": {"source": "a calculated one from the Alexandria database", "space_group": "P4/mmm", "cell": {"a": 3.959, "c": 4.071}, "sites": [["Nb", "2e", 0, 0.5, 0.5], ["Pt", "1a", 0, 0, 0], ["Cu", "1c", 0.5, 0.5, 0]]}}, "values": {"formation_energy_eV_per_atom": -0.329, "energy_above_hull_meV_per_atom": 77, "cohesive_energy_eV_per_atom": 5.94, "band_gap_eV": 0.0, "states_at_fermi_level_per_eV_per_atom": 0.68, "unenhanced_sommerfeld_coefficient_mJ_per_K2_per_mol_of_atoms": 1.6, "density_g_per_cm3": 11.87, "volume_Å3_per_atom": 15.55, "magnetic_order": "none", "formation_energy_with_spin_orbit_eV_per_atom": -0.332, "band_gap_with_spin_orbit_eV": 0.0, "states_at_fermi_level_with_spin_orbit_per_eV_per_atom": 0.65, "dimensions_of_bonding": 3, "is_polar": false, "nearest_neighbours_Å": {"Nb–Nb": 2.77, "Pt–Cu": 2.77}, "neighbours": {"Nb": "4 Nb at 2.77 Å, 4 Pt at 2.82 Å and 4 Cu at 2.82 Å [cuboctahedron]", "Pt": "4 Cu at 2.77 Å and 8 Nb at 2.82 Å [cuboctahedron]", "Cu": "4 Pt at 2.77 Å and 8 Nb at 2.82 Å [cuboctahedron]"}, "shortest_distances_of_other_pairs_Å": {"Pt–Pt": 3.92, "Cu–Cu": 3.92}, "lowest_mixture_of_other_formulas": [{"formula": "Nb3Pt", "space_group": "Pm-3n", "share_of_atoms": 0.5, "formation_energy_eV_per_atom": -0.457, "structure_is_from": "the Materials Project"}, {"formula": "NbPt", "space_group": "P4/mmm", "share_of_atoms": 0.25, "formation_energy_eV_per_atom": -0.71, "structure_is_by_analogy": true}, {"formula": "Cu", "share_of_atoms": 0.25}], "energy_above_that_mixture_meV_per_atom": 77}, "notes_on_the_results": {"notes": ["No lower state came from starting with parallel or opposed spins."]}, "run_times": {"relaxation_and_ground_state": ["The learned potential PET-MAD, first guess at the structure, which DFT may not use (4 atoms): 13 s on 4 vCPUs (AMD EPYC).", "r²SCAN single point, 12 runs: from 5 s (4 atoms, 128 k-points, spin-polarised) to 30 s (8 atoms, 250 k-points, spin-polarised, light settings) on 4 vCPUs (Intel Xeon), summing to 2.4 min.", "r²SCAN relaxation (4 atoms, 588 k-points, 4 steps): 11 s on 4 vCPUs (Intel Xeon).", "r²SCAN relaxation (4 atoms, 3,380 k-points, 4 steps): 9 s on 16 vCPUs (Intel Xeon).", "r²SCAN single point with band energies (4 atoms, 686 k-points, bands at 307 k-points): 15 s on 4 vCPUs (Intel Xeon).", "r²SCAN single point with density of states (4 atoms, 2,662 k-points): 23 s on 4 vCPUs (Intel Xeon).", "r²SCAN+SOC single point with density of states (4 atoms, 2,662 k-points): 12 s on 16 vCPUs (Intel Xeon).", "Together these used 19 vCPU-minutes."]}}